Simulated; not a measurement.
{"material": "amorphous SiO₂/largely crystalline HfO₂ with an oxide layer of 50% In and 50% Na", "family": "dipole layers between amorphous silica and largely crystalline hafnia", "design": {"dopant": "Na", "codopant": "In", "share": 50}, "added_cations_1e14_per_cm2": {"In": 3.63, "Na": 3.63}, "method": "Learned potentials made this structure. NEP89 quenched the two films, and PET-MAD relaxed them, and then, with every mass set to 25 u, melted the middle of the stack at 5000 K, held it at 3200 K for 4.5 ps, cooled it to 1400 K in 9 ps and then to 100 K, and relaxed it. r²SCAN at 500 eV (PAW, Γ point, dipole correction) then relaxed it for up to 12 steps, towards 0.12 eV/Å. Atoms tagged 0 stayed where the potentials put them, and those tagged 2 moved as one body. The undoped stacks' and crystalline oxides' values were calculated beforehand in the DFT code, with the same PAW files. A threshold shift is the vacuum step of a blank, which is the same stack with a layer of HfO₂, less this stack's.", "check_against_measurements": "This method missed its check: for six elements, differences between mean shifts were 0.32 V off, where 0.25 was allowed and predicting no change gives 0.44. That supports a large change's direction, and not its size. The other quantities are unchecked. No measured shift was compared for In. No measured shift was compared for Na.", "limits": "There is no silicon channel, gate metal or fixed charge, and the layer was put at the interface by hand. The potentials have no explicit long-range electrostatics. PET-MAD's energies favour large dipoles more than r²SCAN's do, so it probably exaggerates differences between layers. The slab's free faces can set its gap. The melt's height is fixed by an assumed volume for each oxide, which the added thickness mostly repeats.", "note": "This is one small glass. Its step scatters from glass to glass by 0.6 to 1.2 V, depending on the layer, so only the mean of many is a prediction. A state's shares are as the DFT code divides it among the atoms, and another division would give other shares.", "zero_of_the_shifts": "The blank only adds HfO₂ to HfO₂, which should shift nothing, yet its vacuum step lies 0.26 ± 0.05 V from that of the stack with no layer, for an unknown cause. So the zero of these shifts is unsure by about that much, and those from the blank were mostly more negative than the measured ones.", "threshold_shift_of_all_cells_V": {"mean": -0.918, "standard_error": 0.085, "cells": 128, "mean_from_the_stack_with_no_layer": -0.653}, "r2SCAN": {"vacuum_step_hafnia_less_silica_eV": 0.598, "slab_gap_eV": 2.543, "highest_filled_state_shares": {"O": 0.95, "Si": 0.0, "Hf": 0.05, "In": 0.0, "Na": 0.0}, "lowest_empty_state_shares": {"O": 0.58, "Si": 0.06, "Hf": 0.01, "In": 0.32, "Na": 0.03}, "threshold_shift_V": -2.098, "largest_force_left_eV_per_angstrom": 0.091, "dopants": {"In": {"effective_coordination_number": 3.87, "oxygen_bond_angstrom": 2.057, "share_of_its_oxygens_on_Si": 0.43, "share_of_its_oxygens_on_Hf": 0.57}, "Na": {"effective_coordination_number": 3.44, "oxygen_bond_angstrom": 2.319, "share_of_its_oxygens_on_Si": 0.47, "share_of_its_oxygens_on_Hf": 0.67}}, "Si_O_Si_bridges": 45, "oxygens_on_one_Si": 6, "O_O_bonds": 0}, "structure_from_the_learned_potentials": {"cell_angstrom": [10.5, 10.5, 29.0], "elements": "O Si O O O O Si O O O Si O O O Si O O Si O Si O Si O O O Si O Si Si O Si Si O O O O Si O O O O O Si O O O O O Si Si Si Si O O O O O O O O Si O O Si Si Si O O Si O Si O O Hf O Hf Hf Hf Hf O Hf O Hf Hf O O Hf O Hf O Hf O Hf O O Hf O O O Hf O Hf O O O O O O O O O O Hf O O O O O O O O O O O Hf Hf Hf O Hf O O Hf O O O O Hf O Hf O Hf O O O O O In In O Na O Na O In Na Na In O O O", "tags": "0101000010011010010001010111010000100011110111101101010110111110100100111122112212211212121122221111122122211221212221111222122111121211122221211111111111111111", "positions_angstrom": [[2.121, 7.28, 5.478], [6.748, 9.189, 10.044], [10.264, 1.556, 8.213], [1.864, 4.773, 11.75], [2.691, 8.242, 7.967], [8.355, 8.876, 7.032], [4.831, 10.38, 6.361], [0.05, 10.174, 6.252], [3.674, 2.162, 14.73], [6.27, 8.581, 8.6], [0.687, 0.964, 6.989], [2.841, 9.012, 10.997], [1.421, 2.631, 10.183], [10.127, 7.461, 5.849], [1.48, 8.264, 11.402], [0.096, 8.623, 8.265], [5.405, 4.219, 6.628], [5.139, 5.505, 10.429], [1.073, 3.748, 7.818], [0.381, 2.865, 8.972], [3.674, 9.359, 5.783], [9.064, 3.938, 11.186], [3.021, 3.514, 5.954], [7.811, 8.142, 10.952], [0.8, 4.905, 5.494], [4.987, 5.374, 14.459], [5.977, 4.331, 13.65], [3.78, 1.771, 13.185], [0.868, 6.426, 6.061], [5.154, 4.0, 11.026], [1.425, 3.586, 6.242], [3.498, 0.993, 8.584], [4.831, 1.484, 5.887], [4.603, 10.494, 7.954], [5.292, 2.103, 12.635], [6.742, 6.724, 6.87], [9.913, 8.779, 6.802], [4.023, 2.496, 8.186], [3.589, 0.815, 10.184], [8.63, 0.26, 13.423], [7.639, 3.339, 11.773], [6.337, 6.184, 11.263], [6.857, 8.356, 7.114], [3.796, 6.259, 10.912], [1.919, 7.238, 12.619], [9.541, 3.532, 9.689], [8.056, 6.744, 13.262], [1.055, 6.288, 7.68], [2.833, 5.963, 12.176], [7.477, 6.836, 14.805], [1.317, 7.613, 8.57], [7.808, 6.655, 11.678], [0.813, 2.128, 5.839], [8.901, 5.566, 11.163], [2.126, 0.716, 7.732], [3.737, 0.172, 12.769], [2.406, 2.389, 12.544], [6.137, 9.443, 6.118], [7.746, 10.446, 10.042], [1.221, 7.278, 10.134], [3.953, 10.121, 11.226], [7.665, 0.552, 16.131], [3.673, 5.637, 13.517], [5.452, 5.758, 7.241], [6.077, 3.461, 12.25], [3.242, 7.932, 6.45], [4.287, 6.706, 6.634], [5.417, 9.468, 10.954], [4.372, 2.923, 6.643], [5.309, 5.519, 8.847], [1.373, 3.254, 11.682], [7.977, 5.705, 15.804], [4.455, 4.471, 19.854], [7.894, 5.698, 18.055], [2.618, 3.306, 21.501], [4.368, 4.72, 21.987], [4.448, 5.668, 18.151], [9.608, 3.042, 19.373], [4.367, 9.967, 22.001], [6.122, 5.832, 21.707], [6.143, 8.213, 19.426], [9.616, 3.302, 21.505], [0.867, 4.717, 21.987], [2.608, 8.253, 19.345], [0.811, 9.668, 19.804], [2.617, 0.58, 21.705], [9.656, 8.254, 19.357], [4.366, 8.593, 23.472], [0.781, 0.386, 18.03], [7.864, 3.345, 23.46], [4.334, 0.377, 18.125], [9.57, 1.636, 17.861], [9.618, 2.051, 23.089], [2.617, 8.554, 21.517], [4.364, 3.348, 23.458], [0.869, 9.966, 22.001], [2.658, 6.829, 17.682], [7.874, 4.473, 19.813], [0.907, 1.878, 19.52], [0.858, 5.621, 18.072], [6.112, 6.869, 17.766], [7.87, 4.718, 21.99], [0.867, 6.152, 23.518], [7.895, 7.139, 19.551], [4.368, 0.909, 23.517], [6.115, 3.308, 21.503], [6.115, 8.555, 21.517], [0.851, 4.433, 19.787], [7.856, 1.948, 19.702], [0.868, 0.908, 23.519], [0.87, 3.346, 23.458], [6.064, 1.599, 17.923], [2.618, 7.299, 23.096], [4.286, 1.889, 19.604], [7.873, 6.152, 23.521], [9.617, 0.575, 21.709], [6.12, 0.58, 21.707], [0.639, 0.188, 15.945], [1.16, 4.822, 16.008], [5.818, 6.766, 14.632], [7.813, 8.369, 15.255], [9.619, 5.83, 21.703], [9.616, 8.551, 21.516], [4.368, 6.153, 23.516], [6.104, 3.049, 19.4], [7.866, 9.965, 22.003], [6.118, 2.056, 23.088], [9.566, 4.345, 17.84], [2.606, 2.96, 19.443], [4.531, 10.387, 16.081], [6.166, 4.338, 17.851], [2.618, 2.056, 23.086], [4.376, 9.668, 19.818], [2.616, 5.832, 21.702], [0.922, 7.127, 19.568], [9.698, 6.833, 17.789], [7.874, 0.5, 18.263], [7.868, 0.906, 23.522], [9.619, 7.298, 23.096], [0.868, 8.593, 23.472], [6.12, 7.301, 23.098], [4.36, 7.133, 19.593], [7.863, 8.592, 23.474], [4.356, 4.88, 15.852], [9.534, 9.611, 17.86], [2.771, 4.323, 17.992], [2.635, 3.388, 16.089], [6.259, 9.517, 15.85], [2.562, 9.684, 17.921], [2.292, 6.659, 15.352], [10.284, 3.347, 12.145], [2.62, 10.458, 15.199], [2.627, 1.729, 17.524], [9.33, 10.234, 15.248], [9.604, 4.145, 15.561], [6.0, 2.493, 15.868], [8.969, 10.043, 11.637], [7.874, 9.675, 19.885], [6.186, 9.577, 17.964], [0.298, 9.211, 11.815]]}, "structure_after_r2SCAN": {"cell_angstrom": [10.5, 10.5, 29.0], "elements": "O Si O O O O Si O O O Si O O O Si O O Si O Si O Si O O O Si O Si Si O Si Si O O O O Si O O O O O Si O O O O O Si Si Si Si O O O O O O O O Si O O Si Si Si O O Si O Si O O Hf O Hf Hf Hf Hf O Hf O Hf Hf O O Hf O Hf O Hf O Hf O O Hf O O O Hf O Hf O O O O O O O O O O Hf O O O O O O O O O O O Hf Hf Hf O Hf O O Hf O O O O Hf O Hf O Hf O O O O O In In O Na O Na O In Na Na In O O O", "tags": "0101000010011010010001010111010000100011110111101101010110111110100100111122112212211212121122221111122122211221212221111222122111121211122221211111111111111111", "positions_angstrom": [[2.121, 7.28, 5.478], [6.794, 9.177, 10.037], [10.264, 1.556, 8.213], [1.901, 4.737, 11.784], [2.691, 8.242, 7.967], [8.355, 8.876, 7.032], [4.831, 10.38, 6.361], [0.05, 10.174, 6.252], [3.82, 2.082, 14.641], [6.27, 8.581, 8.6], [0.687, 0.964, 6.989], [2.902, 8.94, 10.918], [1.429, 2.631, 10.17], [10.127, 7.461, 5.849], [1.531, 8.234, 11.377], [0.096, 8.623, 8.265], [5.405, 4.219, 6.628], [5.143, 5.496, 10.427], [1.073, 3.748, 7.818], [0.381, 2.865, 8.972], [3.674, 9.359, 5.783], [9.07, 3.916, 11.143], [3.021, 3.514, 5.954], [7.844, 8.114, 10.908], [0.8, 4.905, 5.494], [5.074, 5.29, 14.404], [6.009, 4.228, 13.559], [3.821, 1.699, 13.104], [0.868, 6.426, 6.061], [5.17, 3.979, 10.965], [1.425, 3.586, 6.242], [3.498, 0.993, 8.584], [4.831, 1.484, 5.887], [4.603, 10.494, 7.954], [5.304, 2.01, 12.465], [6.742, 6.724, 6.87], [9.913, 8.779, 6.802], [4.023, 2.496, 8.186], [3.588, 0.788, 10.172], [8.767, 0.22, 13.402], [7.655, 3.284, 11.686], [6.334, 6.189, 11.246], [6.857, 8.356, 7.114], [3.789, 6.235, 10.878], [1.959, 7.22, 12.6], [9.537, 3.508, 9.646], [8.155, 6.637, 13.174], [1.055, 6.288, 7.68], [2.87, 5.94, 12.175], [7.611, 6.68, 14.734], [1.317, 7.613, 8.57], [7.832, 6.621, 11.615], [0.813, 2.128, 5.839], [8.89, 5.533, 11.035], [2.126, 0.716, 7.732], [3.744, 0.1, 12.719], [2.408, 2.319, 12.527], [6.137, 9.443, 6.118], [7.795, 10.426, 10.002], [1.229, 7.244, 10.118], [3.982, 10.071, 11.184], [7.761, 0.38, 16.006], [3.764, 5.631, 13.474], [5.452, 5.758, 7.241], [6.092, 3.385, 12.161], [3.242, 7.932, 6.45], [4.287, 6.706, 6.634], [5.466, 9.464, 10.941], [4.372, 2.923, 6.643], [5.309, 5.519, 8.847], [1.391, 3.227, 11.687], [8.096, 5.487, 15.657], [4.577, 4.21, 19.694], [8.01, 5.456, 17.926], [2.747, 3.039, 21.348], [4.497, 4.453, 21.834], [4.568, 5.436, 18.014], [9.735, 2.794, 19.231], [4.497, 9.7, 21.847], [6.251, 5.565, 21.554], [6.259, 7.968, 19.274], [9.746, 3.035, 21.352], [0.997, 4.45, 21.834], [2.731, 8.012, 19.195], [0.93, 9.418, 19.628], [2.747, 0.313, 21.551], [9.77, 8.021, 19.195], [4.496, 8.326, 23.319], [0.928, 0.158, 17.886], [7.993, 3.078, 23.306], [4.452, 0.15, 17.986], [9.696, 1.398, 17.712], [9.748, 1.784, 22.936], [2.746, 8.287, 21.364], [4.494, 3.081, 23.305], [0.998, 9.699, 21.847], [2.774, 6.614, 17.553], [7.994, 4.218, 19.652], [1.039, 1.627, 19.374], [0.96, 5.395, 17.956], [6.232, 6.632, 17.621], [7.999, 4.451, 21.837], [0.997, 5.885, 23.365], [8.016, 6.889, 19.402], [4.498, 0.642, 23.364], [6.244, 3.041, 21.35], [6.245, 8.288, 21.364], [0.971, 4.18, 19.642], [7.988, 1.701, 19.565], [0.998, 0.641, 23.366], [1.0, 3.079, 23.304], [6.189, 1.36, 17.806], [2.747, 7.032, 22.943], [4.392, 1.634, 19.453], [8.003, 5.885, 23.367], [9.747, 0.308, 21.556], [6.249, 0.313, 21.553], [0.795, 0.002, 15.788], [1.255, 4.641, 15.851], [5.947, 6.657, 14.559], [7.987, 8.195, 15.188], [9.748, 5.563, 21.549], [9.745, 8.284, 21.362], [4.497, 5.886, 23.363], [6.229, 2.81, 19.258], [7.996, 9.698, 21.849], [6.248, 1.789, 22.934], [9.696, 4.113, 17.699], [2.726, 2.724, 19.306], [4.676, 10.264, 15.908], [6.29, 4.093, 17.689], [2.748, 1.789, 22.933], [4.506, 9.413, 19.657], [2.746, 5.565, 21.549], [1.034, 6.882, 19.425], [9.814, 6.609, 17.634], [7.993, 0.272, 18.135], [7.998, 0.64, 23.369], [9.749, 7.031, 22.943], [0.997, 8.326, 23.319], [6.249, 7.034, 22.945], [4.482, 6.885, 19.453], [7.992, 8.325, 23.32], [4.446, 4.767, 15.773], [9.662, 9.377, 17.658], [2.868, 4.111, 17.863], [2.715, 3.214, 15.984], [6.38, 9.333, 15.712], [2.698, 9.45, 17.757], [2.336, 6.545, 15.317], [10.292, 3.343, 12.106], [2.76, 10.272, 15.057], [2.737, 1.513, 17.367], [9.448, 10.051, 15.224], [9.704, 3.882, 15.46], [6.123, 2.284, 15.778], [9.033, 10.061, 11.601], [8.013, 9.417, 19.715], [6.294, 9.337, 17.805], [0.368, 9.22, 11.734]]}, "run_times": ["melt and quench of 2 cells with the learned potential PET-MAD, 64 runs (160 atoms): 1,886 to 6,805 s each on 4 vCPUs (AMD EPYC, Intel Xeon).", "r²SCAN relaxation, 128 runs (160 atoms): 115 to 591 s each on 16 vCPUs (AMD EPYC, Intel Xeon).", "HSE06 single point, 4 runs (160 atoms): 429 to 851 s each on 16 vCPUs (AMD EPYC, Intel Xeon)."]}